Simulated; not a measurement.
{"formula": "K2MnCl4F2", "space_group": "C2/m", "property": "band gap", "method": {"name": "HSE06, without phonons or spin–orbit coupling", "program": "dft", "known_error": "In our tests on 44 magnetic insulators of 3d metals, HSE06 missed the measured gap, mostly an edge of absorption, by 0.7 eV on average, and was usually too wide."}, "notes": ["Whether the gap is direct is judged in the zone of the magnetic cell, which is twice as large as the crystal's primitive cell and folds its bands.", "The remaining notes are on the crystal's structure and ground state.", "r²SCAN+U can choose the wrong magnetic order, or give one to a crystal that really has none."], "values": {"band_gap_eV": 2.26, "gap_type": "indirect, but nearly direct", "least_direct_gap_eV": 2.27, "sizes_of_the_largest_moments_within_atomic_spheres_μB": {"Mn": 2.71}}, "structure": {"cell": {"a": 11.303, "b": 6.782, "c": 6.779, "beta": 127.73}, "sites": [["K", "4i", 0.2497, 0, 0.7048], ["Mn", "2a", 0, 0, 0], ["Cl", "8j", 0.0306, 0.2389, 0.7947], ["F", "4i", 0.1982, 0, 0.2543]], "relaxed_in": "r²SCAN+U (U = 1.7 eV on Mn)", "starting_structure": "a calculated one from the Alexandria database"}, "ground_state": {"method": "r²SCAN+U", "program": "dft", "energy_above_hull_meV_per_atom": 21, "band_gap_eV": 1.37, "magnetic_order": "antiferromagnetic"}, "run_times": {"this_property": ["HSE06 single point with band energies (18 atoms, 24 k-points, bands at 7 k-points, spin-polarised): 55 s on 16 vCPUs (Intel Xeon)."]}}